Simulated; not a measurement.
{"formula": "InAl3(BO3)4", "space_group": "R32", "property": "piezoelectric response", "method": {"name": "r²SCAN, from the Berry phases and stresses of strained cells, the Born charges and the vibrations at Γ, at 0 K", "program": "dft", "known_error": "In our tests of r²SCAN on three crystals like wurtzite, d₃₃ was 2 to 20% from the measured one, and a soft crystal's coefficients, or those whose electrons' and atoms' parts largely cancel, can be much further off."}, "notes": ["The coefficients are the independent ones of one domain, in Voigt's notation, with x along a and y in the plane of a and b. e is for a held strain, and d for a free crystal. Both change sign in the inverted crystal.", "The remaining notes are on the crystal's structure and ground state.", "The gap in r²SCAN is typically 20 to 30% too narrow, by our tests."], "structure": {"cell": {"a": 9.249, "c": 7.129}, "sites": [["In", "3a", 0, 0, 0], ["Al", "9d", 0.556, 0, 0], ["B", "3b", 0, 0, 0.5], ["B", "9e", 0.446, 0, 0.5], ["O", "9e", 0.5932, 0, 0.5], ["O", "9e", 0.8513, 0, 0.5], ["O", "18f", 0.0324, 0.2145, 0.1828]], "relaxed_in": "r²SCAN", "starting_structure": "a calculated one from the Alexandria database"}, "values": {"largest_longitudinal_e_C_per_m2": 0.4, "largest_longitudinal_d_pC_per_N": 1.5, "largest_shear_d_pC_per_N": 3.3, "size_of_hydrostatic_d_pC_per_N": 0.0, "largest_longitudinal_g_mV_m_per_N": 18.1, "largest_thickness_coupling_k2_percent": 0.4, "largest_shear_thickness_coupling_k2_percent": 1.4, "largest_clamped_film_e31f_C_per_m2": 0.58, "largest_harvesting_figure_GPa": 4.1, "e_C_per_m2": {"e11": 0.4, "e14": -0.11}, "d_pC_per_N": {"d11": 1.5, "d14": -2.1}, "elastic_constants_GPa": {"C11": 469, "C12": 178, "C13": 94.0, "C33": 291, "C44": 77.3, "C14": 19.2}}, "ground_state": {"method": "r²SCAN", "program": "dft", "energy_above_hull_meV_per_atom": 10, "magnetic_order": "none"}, "notes_on_the_results": {"notes": ["The longitudinal e is largest in size along a, at +0.40 C/m². Of that, −0.27 comes from the electrons with the atoms held, and +0.67 from the atoms' shifts, to which the vibration at 131 cm⁻¹ (64% In and 22% O, by kinetic energy) gives +0.44.", "A plate's most nearly longitudinal thickness vibration has a coupling k² of up to 0.4%, with the plate's normal along a. Along it, the static permittivity with the cell held is 9.2, and the stiffness against stretching is 469 GPa. A shear thickness vibration's k² is up to 1.4%, with the normal along (x, y, z) = (0.00, −0.97, 0.25). Its motion is along (x, y, z) = (1.00, 0.00, 0.00), with an e of 0.40 C/m² in size and a stiffness at zero field of 132 GPa. The static permittivity along that normal is 9.2.", "In a film that its substrate holds in the plane, the transverse coefficient e₃₁,f, which is the charge on its faces for a stretch in the plane, is up to 0.58 C/m² in size, with the film's normal along a. With that normal, e₃₁,f is −0.58 C/m² for a stretch along (x, y, z) = (0.00, 0.97, 0.24), against −0.05 for one across that. Of the −0.58, +0.37 comes from the electrons with the atoms held, and −0.95 from the atoms' shifts, to which the vibration at 131 cm⁻¹ (64% In and 22% O, by kinetic energy) gives −0.65. The harvesting figure e₃₁,f²/ε is up to 4.1 GPa, with the normal along a, where the film's relative permittivity is 9.2.", "In size, the largest longitudinal d is 1.5 pC/N, along a. The largest voltage coefficient g of a plate with electrodes on its faces, which is d over the free crystal's permittivity, both along its normal, is 18.1 mV m/N, along a. The largest shear coefficient of any cut is 3.3 pC/N in size, with the field along (x, y, z) = (0.00, −0.95, 0.30), and the shear in a plane that contains the field. The crystal isn't polar, so an equal pressure on all sides gives no polarisation."]}, "run_times": {"this_property": ["r²SCAN DFPT Γ-point phonons, permittivity and Born charges with their ground state (20 atoms, 4×4×4 k-mesh, further k-points of its own for the field's response): 40 s on 16 vCPUs (Intel Xeon).", "r²SCAN single point with Berry-phase polarisation, 5 runs (20 atoms, 5×5×5 k-mesh): 19 to 37 s each on 4 vCPUs (Intel Xeon), summing to 2.7 min.", "Together these used 21 vCPU-minutes."]}}